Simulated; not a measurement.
{"material": "amorphous Ta₇₁Hf₂₁Nb₈ oxide", "family": "optical oxide films and glasses", "design": {"base": "Ta", "second": "Hf", "second_percent": 21, "third": "Nb", "third_percent": 8, "fourth": null, "fourth_percent": 0}, "nominal_atomic_percent": {"Hf": 6.19, "Nb": 2.36, "O": 70.54, "Ta": 20.91}, "method": "One cell of this glass, which learned potentials quenched from the melt and DFT then relaxed. One cell's values scatter about the glass's. Springs kept the hot anions from pairing. So fast a quench leaves more disorder than a real glass has, and the composition may really crystallise or unmix. VASP then calculated the cells in r²SCAN+rVV10 at one k-point, without spin. A cell counts as relaxed if no force is over 0.15 eV/Å. A learned potential proposes how the ions follow a strain or a field, and directions in which it slides are pinned. That can leave one cell's modulus a fifth too high. The moduli are Voigt's averages, an upper bound. Neighbours are counted within 1.32 times the cation's usual distance to its three nearest anions, and their means are over the cations. The mean bond length averages each kind of bond's median. The formation energy is from the elements' crystals and molecules, whose runs had their own cutoff and k-meshes, with no correction. The electrons' responses are plain r²SCAN's. The spectrum is of independent electrons on a finer mesh, with the empty bands raised by HSE06's shift. Tauc's line is fitted where α is 30,000 to 200,000 per cm, and no gap is given where it ends well below the cells' lowest transitions. The index is at 633 nm, from ε∞ in a finite field, with that spectrum's dispersion.", "check_against_measurements": {"summary": "Against measurements on dense films and bulk glasses of oxides and oxynitrides, this method's mean error, and its root-mean-square error in a change, were: density 1% low and 5% (45 cases); Young's modulus 18% low and 21% (29 cases); index 1% high and 3% (34 cases); dielectric constant κ 3% low and 37% (76 cases); Tauc gap 13% low and 23% (31 cases, and 1 with no value). Over amorphous materials of all sorts, they were 1% high and 2% for 50 bond lengths, and 1% high and 13% for 53 coordination numbers. No formation energy or thermal conductivity was compared.", "properties": {"density": {"bar": "met", "least_change_taken_as_resolved": "12%"}, "Young's modulus": {"bar": "missed, with an error in a change of 21% (23% among films), against a bar of 11% and 64% for predicting no change", "least_change_taken_as_resolved": "26%"}, "refractive index": {"bar": "missed, with an error in a change of 4.1% among films, against a bar of 3.5% and 19% for predicting no change", "least_change_taken_as_resolved": "7%"}, "dielectric constant κ": {"bar": "missed, with an error in a change of 37% (45% among films), against a bar of 15% and 90% for predicting no change", "least_change_taken_as_resolved": "57%"}, "Tauc gap": {"bar": "missed, with an error in a change of 23%, against a bar of 9% and 39% for predicting no change", "least_change_taken_as_resolved": "26%"}, "mean bond length": {"bar": "missed, with an error in a change of 2.7% among films, against a bar of 2% and 22% for predicting no change", "least_change_taken_as_resolved": "4%"}, "mean coordination number": {"bar": "missed, with an error in a change of 13% (15% among films), against a bar of 10% and 69% for predicting no change", "least_change_taken_as_resolved": "17%"}}}, "atoms_in_the_cell": {"Hf": 7, "Nb": 2, "O": 69, "Ta": 20}, "density_g_per_cm3": 7.915, "youngs_modulus_gpa": 89.322, "mean_coordination": 5.897, "mean_bond_length_angstrom": 2.002, "formation_energy_ev_per_atom": -3.155, "static_dielectric_constant": 18.884, "refractive_index": 2.125, "tauc_gap_ev": 4.63, "bulk_modulus_gpa": 75.794, "shear_modulus_gpa": 34.26, "electronic_dielectric_constant": 4.339, "hse06_gap_between_levels_at_gamma_ev": 4.78, "failures": [], "structure_from_the_learned_potential": {"cubic_cell_side_angstrom": 11.111, "positions_angstrom": {"Hf": [[1.826, 2.851, 10.69], [1.048, 6.884, 10.321], [7.67, 8.886, 0.849], [3.709, 5.211, 0.72], [6.717, 6.233, 9.493], [0.597, 4.925, 2.068], [0.129, 1.542, 2.691]], "Nb": [[9.16, 6.136, 0.396], [7.335, 3.138, 7.543]], "O": [[10.255, 5.814, 9.89], [7.746, 9.608, 2.741], [7.678, 5.081, 10.925], [3.646, 3.34, 0.115], [5.027, 5.478, 2.265], [2.886, 3.851, 5.239], [9.978, 1.178, 4.275], [4.685, 0.369, 1.914], [8.285, 9.497, 7.818], [1.172, 7.186, 6.239], [7.918, 7.151, 4.375], [0.166, 2.968, 9.318], [8.023, 2.658, 5.841], [6.409, 2.034, 1.11], [7.498, 7.194, 7.779], [5.505, 8.071, 8.983], [1.155, 9.745, 5.522], [11.022, 6.645, 1.017], [6.214, 0.692, 4.509], [7.51, 4.519, 2.518], [11.057, 8.109, 8.507], [1.836, 1.328, 3.985], [1.011, 2.814, 1.356], [5.889, 8.687, 5.856], [2.904, 7.174, 0.413], [1.68, 10.287, 8.088], [3.768, 6.405, 4.993], [1.32, 5.573, 8.669], [9.748, 4.469, 1.369], [4.612, 2.953, 3.487], [5.689, 8.211, 0.615], [2.365, 8.069, 3.791], [0.628, 10.939, 1.847], [5.499, 2.477, 7.1], [2.692, 7.794, 9.059], [8.16, 7.525, 10.369], [5.604, 10.672, 8.0], [0.989, 8.913, 10.772], [2.804, 1.965, 8.604], [1.226, 0.797, 10.316], [9.864, 8.265, 5.852], [0.314, 3.931, 6.572], [8.324, 10.403, 5.278], [5.09, 1.509, 9.8], [7.659, 1.51, 8.466], [4.893, 6.057, 10.377], [5.931, 5.105, 4.601], [8.063, 7.026, 1.791], [0.302, 6.165, 3.672], [4.167, 10.086, 10.629], [8.495, 2.735, 10.669], [10.414, 8.806, 3.478], [9.803, 0.33, 10.363], [9.766, 5.982, 7.303], [9.614, 9.318, 0.71], [0.311, 3.467, 3.712], [9.113, 3.558, 8.195], [9.568, 1.844, 1.693], [3.425, 8.672, 6.52], [3.637, 0.451, 6.478], [6.955, 10.579, 11.05], [1.623, 4.959, 0.115], [3.753, 10.128, 4.203], [1.349, 1.431, 6.385], [5.489, 7.722, 3.401], [10.426, 0.897, 7.893], [7.644, 2.08, 3.158], [6.603, 4.678, 8.242], [2.637, 4.971, 2.611]], "Ta": [[8.689, 8.876, 4.181], [4.548, 1.189, 7.965], [6.759, 6.094, 3.224], [4.269, 8.149, 10.559], [8.215, 3.07, 1.392], [4.25, 8.269, 4.664], [11.087, 10.32, 0.219], [9.369, 1.793, 9.303], [1.876, 8.432, 7.487], [8.182, 1.13, 4.754], [1.134, 0.901, 8.336], [9.414, 7.857, 7.578], [5.694, 1.597, 2.959], [6.469, 9.019, 7.58], [1.259, 3.018, 5.283], [2.423, 11.035, 5.146], [5.389, 0.37, 0.115], [4.06, 4.848, 3.987], [0.683, 7.785, 4.472], [10.839, 4.755, 8.235]]}}, "structure_relaxed_by_dft": {"cubic_cell_side_angstrom": 10.892, "positions_angstrom": {"Hf": [[1.91, 3.175, 10.23], [0.793, 6.714, 10.204], [7.497, 8.802, 0.778], [3.732, 5.268, 0.96], [6.517, 6.185, 9.298], [0.605, 4.801, 2.064], [0.428, 1.485, 2.456]], "Nb": [[8.712, 5.742, 0.619], [6.717, 3.613, 6.643]], "O": [[9.911, 5.645, 9.724], [7.568, 9.476, 2.657], [7.424, 4.785, 10.508], [3.657, 3.515, 0.053], [5.07, 5.107, 2.488], [2.561, 3.61, 5.192], [10.225, 1.335, 4.282], [4.854, 0.16, 2.076], [8.176, 9.441, 7.701], [1.26, 6.897, 6.246], [7.904, 6.872, 4.464], [10.671, 2.558, 8.685], [8.093, 3.068, 5.464], [6.271, 2.015, 1.195], [7.38, 7.174, 7.656], [5.39, 8.041, 8.893], [1.304, 9.413, 5.6], [10.549, 6.469, 1.076], [6.451, 0.854, 4.806], [7.727, 4.513, 2.221], [10.89, 7.814, 8.411], [1.933, 1.236, 3.938], [1.203, 2.867, 1.244], [5.961, 8.601, 5.676], [2.93, 7.225, 0.797], [1.716, 10.038, 8.133], [3.971, 6.082, 5.13], [1.203, 4.733, 8.843], [9.723, 4.021, 1.023], [4.628, 2.681, 3.612], [5.535, 8.252, 0.743], [2.47, 7.756, 3.839], [0.838, 10.603, 1.734], [4.921, 2.943, 6.52], [2.568, 7.422, 9.051], [7.978, 7.3, 10.308], [5.521, 10.609, 7.825], [0.878, 8.715, 10.632], [2.669, 2.064, 8.468], [1.32, 1.025, 10.298], [9.835, 8.111, 5.716], [0.036, 3.882, 6.358], [8.466, 10.159, 5.011], [4.902, 1.649, 9.664], [6.758, 1.96, 7.784], [4.797, 6.079, 10.335], [6.115, 4.678, 4.783], [7.837, 6.958, 1.89], [0.272, 5.995, 3.689], [3.888, 10.035, 10.493], [8.142, 2.03, 10.308], [10.336, 8.584, 3.325], [10.168, 0.219, 9.106], [9.476, 5.889, 7.091], [9.277, 9.65, 0.416], [0.263, 3.401, 3.508], [8.58, 3.575, 8.033], [9.625, 1.41, 1.39], [3.606, 8.347, 6.603], [3.587, 0.624, 6.475], [6.724, 10.428, 10.632], [1.698, 5.12, 0.313], [3.817, 9.859, 4.277], [1.029, 1.218, 6.392], [5.522, 7.38, 3.406], [9.035, 1.066, 6.794], [7.805, 1.904, 3.056], [6.224, 4.942, 7.794], [2.641, 4.82, 2.786]], "Ta": [[8.591, 8.627, 3.984], [4.737, 1.477, 7.776], [6.77, 5.807, 3.342], [4.083, 8.109, 10.503], [8.234, 2.661, 1.23], [4.304, 7.973, 4.683], [0.062, 10.304, 0.053], [8.817, 1.704, 8.566], [1.951, 8.207, 7.426], [8.453, 1.201, 4.975], [1.094, 0.89, 8.337], [9.259, 7.765, 7.43], [5.847, 1.408, 3.108], [6.346, 8.948, 7.462], [0.88, 2.78, 5.189], [2.492, 10.809, 5.168], [5.216, 0.439, 0.178], [3.95, 4.464, 4.164], [0.734, 7.58, 4.484], [10.316, 4.544, 8.101]]}}, "run_times": ["melt and quench on the learned potential PET-MAD-S 1.6 (with VASP's single points, to correct its pressure), 6 runs (98 to 102 atoms): 5,171 to 11,004 s each on 4 vCPUs (AMD EPYC).", "r²SCAN+rVV10 relaxation in VASP, 6 runs (98 to 102 atoms): 442 to 2,519 s each on 16 vCPUs (AMD EPYC, Intel Xeon).", "r²SCAN response to a field in VASP, 4 runs (98 to 102 atoms): 1,923 to 3,002 s each on 16 vCPUs (AMD EPYC, Intel Xeon).", "r²SCAN+rVV10 force constants in VASP, 4 runs (98 to 102 atoms): 547 to 1,105 s each on 16 vCPUs (AMD EPYC, Intel Xeon).", "r²SCAN+rVV10 elastic constants in VASP, 6 runs (98 to 102 atoms): 913 to 1,992 s each on 16 vCPUs (AMD EPYC, Intel Xeon).", "HSE06 levels in VASP, 4 runs (98 to 102 atoms): 302 to 462 s each on 16 vCPUs (AMD EPYC, Intel Xeon).", "r²SCAN optical spectrum in VASP, 4 runs (98 to 102 atoms): 603 to 1,102 s each on 16 vCPUs (AMD EPYC, Intel Xeon)."]}